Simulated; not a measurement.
{"formula": "Rb2IBr3", "space_group": "P4_2/nmc", "property": "relaxed structure and formation energy", "method": {"name": "r²SCAN+rVV10", "program": "dft"}, "notes": ["A learned potential took the relaxation's first steps, and DFT finished it. No distortion of lower symmetry was looked for, except any that an order of spins or orbitals brings, so the crystal may be unstable against one.", "The values with spin–orbit coupling rest on a further run, with no atom moved. All the others leave it out.", "The hull is built from a list of measured and predicted phases of these elements, in the same method. Most of those were relaxed by a learned potential and then loosely by DFT, which in a few left the potential's cell as it was.", "A label such as Br1 counts that element's sites, in the structure's order.", "The formation energy is relative to bcc Rb, solid I₂ and solid Br₂.", "Our list of phases has no other structure of this formula, so none was compared.", "The gap of a halide in r²SCAN+rVV10 is typically 25 to 35% too narrow, by our tests."], "values": {"formation_energy_eV_per_atom": -1.298, "energy_above_hull_meV_per_atom": 90, "cohesive_energy_eV_per_atom": 2.56, "band_gap_eV": 1.66, "gap_is_direct": false, "least_direct_gap_eV": 1.69, "density_g_per_cm3": 3.57, "volume_Å3_per_atom": 41.7, "magnetic_order": "none", "formation_energy_with_spin_orbit_eV_per_atom": -1.296, "band_gap_with_spin_orbit_eV": 1.64, "least_direct_gap_with_spin_orbit_eV": 1.67, "dimensions_of_bonding": 3, "is_polar": false, "nearest_neighbours_Å": {"I–Br": 2.77, "Rb–Br": 3.38, "Br–Br": 3.41}, "neighbours": {"Rb": "6 Br (2 at 3.38, 2 at 3.57 and 2 at 3.64 Å) and 2 I at 3.57 Å", "I": "2 Br at 2.77 Å (180° apart) and 4 Rb at 3.57 Å", "Br1": "2 Br at 3.41 Å and 4 Rb at 3.57 Å", "Br2": "1 I at 2.77 Å and 4 Rb (2 at 3.38 and 2 at 3.64 Å)"}, "lowest_mixture_of_other_formulas": [{"formula": "RbIBr2", "space_group": "Pnma", "share_of_atoms": 0.667, "formation_energy_eV_per_atom": -1.09, "structure_is_from": "our own calculations"}, {"formula": "RbBr", "space_group": "Pm-3m", "share_of_atoms": 0.333, "formation_energy_eV_per_atom": -1.985, "structure_is_from": "the Materials Project"}], "energy_above_that_mixture_meV_per_atom": 90}, "structure": {"origin_choice": 2, "cell": {"a": 6.359, "c": 12.376}, "sites": [["Rb", "4d", 0.25, 0.25, 0.1181], ["I", "2a", 0.75, 0.25, 0.75], ["Br", "2b", 0.75, 0.25, 0.25], ["Br", "4c", 0.75, 0.25, 0.5259]], "relaxed_in": "r²SCAN+rVV10", "before_relaxation": {"source": "a calculated one from the Alexandria database", "space_group": "P4_2/nmc", "origin_choice": 2, "cell": {"a": 6.58, "c": 12.551}, "sites": [["Rb", "4d", 0.25, 0.25, 0.1206], ["I", "2a", 0.75, 0.25, 0.75], ["Br", "2b", 0.75, 0.25, 0.25], ["Br", "4c", 0.75, 0.25, 0.5274]]}}, "notes_on_the_results": {"notes": ["The RbBr in the mixture lies 3 meV per atom below its usual form, which is in space group Fm-3m (COD 9009737).", "The relaxed crystal is itself among the listed phases, one from Alexandria.", "No moments survive from a start with parallel spins.", "The band gap is indirect, from A to Z. The least direct gap lies at a point near k = (0, 0, 0.49). Here k is in the reciprocal axes of the conventional cell."], "on_the_method": {"known_error": "On compounds with a large volume per atom in our tests, it missed measured formation enthalpies by 0.06 eV per atom and volumes by 1.7% on average. Its competing phases and elements may have used any of our builds. Put on one zero, their energies agreed within 0.13 meV per atom in nine of ten, but about one magnetic run in fifty ended in another state."}}, "run_times": {"relaxation_and_ground_state": ["The learned potential PET-MAD, first guess at the structure, which DFT may not use (12 atoms): 20 s on 4 vCPUs (Intel Xeon).", "r²SCAN+rVV10 single point, 2 runs (12 atoms): 13 s (18 k-points) and 17 s (16 k-points, spin-polarised) on 4 vCPUs.", "r²SCAN+rVV10 relaxation (12 atoms, 16 k-points, 7 steps): 28 s on 4 vCPUs (Intel Xeon).", "r²SCAN+rVV10 relaxation (12 atoms, 72 k-points, 6 steps): 11 s on 16 vCPUs (Intel Xeon).", "r²SCAN+rVV10 single point with band energies (12 atoms, 18 k-points, bands at 30 k-points): 6 s on 16 vCPUs (Intel Xeon).", "r²SCAN+rVV10 single point with band energies, 5 runs (12 atoms, 18 k-points): from 13 s (bands at 4 k-points) to 18 s (bands at 10 k-points) on 4 vCPUs (Intel Xeon), summing to 79 s.", "r²SCAN+rVV10+SOC single point with band energies (12 atoms, 18 k-points, bands at 10 k-points): 13 s on 16 vCPUs (Intel Xeon).", "Together these used 18 vCPU-minutes."]}}